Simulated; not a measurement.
{"formula": "K2Al2Si3O10", "space_group": "Fdd2", "property": "lattice thermal conductivity", "of": {"temperature_K": 600}, "method": {"name": "the phonons' Boltzmann equation with three-phonon, four-phonon and isotope scattering, and wave-like tunnelling between branches, on forces from r²SCAN", "program": "The DFT code, phono3py 4.13 and FourPhonon 1.3, with our own scripts for the force constants", "known_error": "In our tests near 300 K, some in PBEsol, crystals that were too anharmonic for this method or had imaginary modes came out at 0.3 to 4 times the measured value."}, "notes": ["The crystal is taken as perfectly ordered, and any mixing of its elements on one kind of site, as in a solid solution, would usually lower the conductivity, and greatly if their masses differ widely.", "An element's sites are numbered in the order in which the structure lists them.", "Wavevectors q are in the reciprocal axes of the conventional cell. After ≡ comes the shortest equivalent one.", "The remaining notes are on the crystal's structure and ground state.", "The gap in r²SCAN is typically 20 to 30% too narrow, by our tests."], "caution": "Some of these results are doubtful; see the notes after them.", "values": {"conductivity_W_per_m_K": null}, "structure": {"cell": {"a": 16.891, "b": 18.171, "c": 6.496}, "sites": [["K", "16b", 0.0504, 0.1836, 0], ["Al", "16b", 0.035, 0.0977, 0.4847], ["Si", "8a", 0, 0, 0.8671], ["Si", "16b", 0.1063, 0.4716, 0.7427], ["O", "16b", 0.0422, 0.0637, 0.7353], ["O", "16b", 0.0524, 0.1936, 0.476], ["O", "16b", 0.0613, 0.4193, 0.9046], ["O", "16b", 0.0671, 0.4613, 0.5121], ["O", "16b", 0.1015, 0.057, 0.3095]], "relaxed_in": "r²SCAN", "starting_structure": "a calculated one from the Materials Project"}, "ground_state": {"method": "r²SCAN", "program": "dft", "energy_above_hull_meV_per_atom": 23, "magnetic_order": "none"}, "notes_on_the_results": {"notes": ["The conductivity isn't settled, since at 600 K the calculated widths of its phonons are on average 15.0% of their frequencies, and we trust this perturbation theory only up to 8%. Without four-phonon scattering, whose calculated rates are unsure once they are so high, the mean width would be 8.1%. The fitted force constants give no imaginary phonon.", "The solution itself came to 1.10 W/(m K), as a mean over directions. That and the figures below may be far off, and count as no values. In our tests, crystals that were too anharmonic mostly came out at 0.4 to 0.9 times their measured conductivities, but CuI at 4 times. The force constants were fitted to the forces in 70 randomly displaced supercells, with Born charges found by perturbation theory with r²SCAN.", "By direction, the solution came to 0.81 W/(m K) along a, 0.96 along b and 1.52 along c.", "The heat capacity is 2.45 MJ/(m³ K). In displacements as large as classical thermal motion's, the cubic forces are 20% of the harmonic ones. The strongest bonds set that figure, which says little of a loosely held atom. Over all the modes, most of which carry little heat, the phonons' widths are on average 15.0% of their frequencies, and would be 8.1% without four-phonon scattering. Four-phonon collisions make 29% of the scattering of those that carry the heat.", "Half of the heat is carried by phonons below 285 cm⁻¹, and nine tenths below 660, in a spectrum that reaches 1138 and whose widest gap runs from 785 to 926. Half is carried by free paths of over 0.46 nm, in modes that hold 11% of the heat capacity. Half is carried by phonons that are faster than 1.7 km/s, and half by those that live longer than 0.29 ps. These medians follow whichever modes still carry the heat, so more scattering can raise them.", "By frequency, in steps of 100 cm⁻¹ from zero, the shares of the heat are 14, 14, 24, 16, 9, 7, 10 and 3%, with 3% above 800. By branch, counted from the lowest at each wavevector, the first 6 carry 4, 3, 0, 1, 1 and 2%, and the other 96 together 89%.", "These are the 8 modes with the largest shares of the heat on this mesh of 180 wavevectors, each with its number of equivalent wavevectors, its frequency, speed and lifetime, and their joint share: branch 2 at q = (1/3, 0, 0), ×2, 24 cm⁻¹, 3.4 km/s, 2.0 ps, 1.3%; branch 1 at q = (1/3, 1/3, 0), ×4, 18 cm⁻¹, 1.9 km/s, 2.8 ps, 1.0%; branch 33 at q = (1/3, 2/3, 2/5), ×8, 226 cm⁻¹, 3.2 km/s, 0.34 ps, 0.5%; branch 1 at q = (1/3, 0, 0), ×2, 18 cm⁻¹, 2.6 km/s, 1.3 ps, 0.5%; branch 32 at q = (0, 1/3, 2/5), ×4, 215 cm⁻¹, 3.5 km/s, 0.45 ps, 0.4%; branch 2 at q = (0, 0, 1/5), ×2, 26 cm⁻¹, 2.2 km/s, 0.80 ps, 0.4%; branch 33 at q = (1/3, 1, 2/5), ×4, 229 cm⁻¹, 3.7 km/s, 0.33 ps, 0.4%; branch 1 at q = (0, 1/3, 0), ×2, 16 cm⁻¹, 2.5 km/s, 1.1 ps, 0.3%. The modes nearest Γ also stand for the longer waves that the mesh misses, so their shares, and those of the lowest frequencies, depend on the mesh. The four-phonon rates are sampled at random, so the lifetime and share of a mode that is scattered mostly that way can be far off.", "It would be 12% higher without four-phonon scattering, the same with one isotope of each element, and 1% higher by relaxation times. Tunnelling between modes gives 78% of it, or 0.86 W/(m K), which is left out of the shares of the heat above. In grains of 100 nm, whose walls scatter every phonon, it is 1.09 W/(m K), or 99% as much. That includes 0.86 W/(m K) of tunnelling, which was calculated again with the walls' scattering added to the modes' widths. Of the heat in those grains, tunnelling aside, half is carried below 286 cm⁻¹ and nine tenths below 660, and the lowest three branches carry 7%. With tunnelling, the conductivity within such a grain is 0.81 W/(m K) along a, 0.96 along b and 1.52 along c. Tunnelling isn't calculated again for the mean values without four-phonon scattering and with one isotope of each element, but is held at 0.86 W/(m K).", "By the fitted force constants, the lowest optical mode at Γ is 40 cm⁻¹, with 68% of its kinetic energy on K and 30% on O (10% on O4); and the lowest mode of the waves that double the cell, at the zone-boundary point q = (0, 0, 1) ≡ (1, 1, 0), is 35 cm⁻¹, with 75% of its kinetic energy on K and 14% on O. Under 40 cm⁻¹ the fit can be off by tens of cm⁻¹, and can hide a weak instability. A mode can be low because its atoms are heavy, so these shares needn't show which atom is held most loosely.", "At 600 K its phonons are strongly damped. Heat then also shifts their frequencies, which is left out, and can change the value by a third or more.", "A separate calculation of its harmonic spectrum, by frozen waves, found no imaginary mode at its own wavevectors."]}, "run_times": {"this_property": ["Drawing of randomly displaced supercells: 4 s on 4 vCPUs (AMD EPYC).", "r²SCAN single point, 72 runs: from 6 s (170 atoms, 1 k-point) to 35 s (170 atoms, 4 k-points) on 16 vCPUs (AMD EPYC), summing to 19 min.", "r²SCAN single point, 2 runs (102 atoms, 1 k-point): 16 to 17 s each on 4 vCPUs (AMD EPYC).", "r²SCAN DFPT permittivity and Born charges with their ground state (34 atoms, 24 k-points, further k-points of its own for the field's response): 27 s on 16 vCPUs (AMD EPYC).", "phono3py and FourPhonon, phonon Boltzmann transport with three-phonon scattering and randomly sampled four-phonon processes, after a fit of force constants to given forces (34 atoms, 180 three-phonon q-points): 17 min on 16 vCPUs (AMD EPYC).", "Together these used 9.9 vCPU-hours."]}}